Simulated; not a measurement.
{"formula": "LaYGa2O6", "space_group": "Pmc2_1", "property": "large polarons", "method": {"name": "r²SCAN, by Fröhlich's model and Feynman's solution of it, from the band masses, the Born charges and the vibrations at Γ", "program": "dft", "known_error": "In our tests on six simple semiconductors and halides, the electrons' coupling lay within 20% of the value that follows from measurements in five (listed by Devreese, arXiv:cond-mat/0004497) and was half of it in CuCl (whose measured phonon we took from memory), and holes, edges of d or f bands and compounds of Pb, Bi or Po weren't tested."}, "notes": ["Masses are in electron masses, at the polar phonons' energy from each band edge, and α is the Fröhlich coupling. The model leaves out short-range forces, which can trap a carrier whatever its α.", "Here k is in the reciprocal vectors of the cell that is given.", "The remaining notes are on the crystal's structure and ground state.", "The gap in r²SCAN is typically 20 to 30% too narrow, by our tests."], "values": {"electron_frohlich_coupling": 1.83, "electron_polaron_binding_meV": 132, "electron_polaron_mass_m_e": 0.74, "hole_frohlich_coupling": 4.33, "hole_polaron_binding_meV": 324, "hole_polaron_mass_m_e": 10, "mean_longitudinal_polar_phonon_meV": 70}, "structure": {"cell": {"a": 7.711, "b": 5.383, "c": 5.522}, "sites": [["La", "2a", 0, 0.2398, 0], ["Y", "2b", 0.5, 0.2626, 0.1002], ["Ga", "4c", 0.2577, 0.2471, 0.5421], ["O", "2a", 0, 0.32, 0.5513], ["O", "2b", 0.5, 0.1486, 0.5058], ["O", "4c", 0.2153, 0.0468, 0.243], ["O", "4c", 0.3063, 0.4565, 0.8335]], "relaxed_in": "r²SCAN", "starting_structure": "a calculated one from the Open Quantum Materials Database"}, "ground_state": {"method": "r²SCAN", "program": "dft", "energy_above_hull_meV_per_atom": 37, "magnetic_order": "none"}, "notes_on_the_results": {"notes": ["ε∞ is 4.40 and ε₀ is 22.3, and 1/ε∞ − 1/ε₀, as a mean over directions, is 0.182. The longitudinal polar modes that screen most lie between 63 and 83 meV.", "Electrons, at Γ: the conductivity mass is 0.52, and α uses ⟨√m⟩² = 0.51. Summed over the polar modes, α is 1.83, and with a mean phonon of 70 meV the length √(ħ/2mω) is 10.3 Å. The polaron is bound by 132 meV, and its mass is 0.74.", "Holes, at the zone-boundary point k = (0.5, 0.5, 0): the conductivity mass is 3.4, and α uses ⟨√m⟩² = 2.9. Summed over the polar modes, α is 4.33, and with a mean phonon of 70 meV the length √(ħ/2mω) is 4.3 Å. The polaron is bound by 324 meV, and its mass is 10. So heavy a carrier, with so short a length, may really be a small polaron, which this model doesn't describe. Another valley at a point near k = (0, 0.5, 0.49), 0.11 eV further from the gap, is left out.", "Each band within 0.12 eV of an edge is calculated out to 0.4 Å⁻¹ from it, and interpolated smoothly between the calculated directions. The conductivity mass is from the carriers' mean squared speed in those bands, by Boltzmann's weights. Their kT is set to two fifths of the phonons' energy, so that a parabolic band's current would be carried at that energy.", "For the coupling and the range of masses, a band is taken as a parabola in each direction, which understates α and the polaron's mass where it flattens further out. Where it doesn't reach the phonons' energy, the parabola is fitted where it comes nearest to that, and is rough. In the coupling, a split-off band counts by its Boltzmann factor at 300 K, or is left out if it's over 0.04 eV away and flat in some direction. A polaron's mass is the conductivity mass times the factor that Feynman's whole solution gives for the ellipsoid that best fits its band."]}, "run_times": {"this_property": ["r²SCAN DFPT Γ-point phonons, permittivity and Born charges with their ground state (20 atoms, 36 k-points, further k-points of its own for the field's response): 42 s on 16 vCPUs (AMD EPYC).", "r²SCAN single point with band energies, 2 runs (20 atoms, 36 k-points, bands at 56 k-points): 6 to 17 s each on 16 vCPUs.", "r²SCAN single point with band energies, 3 runs (20 atoms, 36 k-points, bands at 4 k-points): 13 to 16 s each on 4 vCPUs (Intel Xeon), summing to 43 s.", "Together these used 20 vCPU-minutes."]}}